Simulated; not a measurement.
{"formula": "SrPa2S6", "space_group": "P-31m", "property": "effective masses", "method": {"name": "r²SCAN+rVV10 without spin–orbit coupling or phonons, as the bare bands' conductivity masses, averaged over each edge's carriers at 300 K", "program": "The DFT code and BoltzTraP2 26.3.1"}, "notes": ["A carrier's mass is the harmonic mean over directions.", "The distance to the next band is the least at one k-point, among the states within 0.1 eV of the edge.", "In reality an actinide's 5f bands are much changed by spin–orbit coupling and by correlation, which are left out, so the figures for any edge that is made of them are only a rough guide.", "Coordinates of k are in the reciprocal axes of the conventional cell.", "The remaining notes are on the crystal's structure and ground state.", "Few compounds of Pa have been made, so a missing competing phase is likelier than usual.", "The gap in r²SCAN+rVV10 is typically 20 to 30% too narrow, by our tests.", "With spin–orbit coupling a gap in r²SCAN+rVV10 is usually too narrow, so it needn't be nearer the real one than the gap without."], "caution": "Some of these results are doubtful; see the notes after them.", "values": {"electron_mass_mₑ": 8.9, "electron_masses_by_direction_mₑ": {"in the ab plane": 7.5, "along c": 15}, "electron_density_of_states_mass_mₑ": 9.2, "effective_density_of_conduction_states_at_300_K_per_cm3": 7e+20, "conduction_bottom_at": "A", "distance_to_the_next_conduction_band_eV": 0.0, "hole_mass_mₑ": 2.0, "hole_masses_by_direction_mₑ": {"in the ab plane": 3.2, "along c": 1.1}, "hole_density_of_states_mass_mₑ": 8.0, "effective_density_of_valence_states_at_300_K_per_cm3": 5.7e+20, "valence_top_at": "near k = (0.45, 0.11, 0.28)", "distance_to_the_next_valence_band_eV": 0.0}, "structure": {"cell": {"a": 6.957, "c": 6.093}, "sites": [["Sr", "1a", 0, 0, 0], ["Pa", "2d", "1/3", "2/3", 0.5], ["S", "6k", 0.3682, 0, 0.2633]], "relaxed_in": "r²SCAN+rVV10", "starting_structure": "a calculated one from the Alexandria database"}, "ground_state": {"method": "r²SCAN+rVV10", "program": "dft", "energy_above_hull_meV_per_atom": 17, "magnetic_order": "none"}, "notes_on_the_results": {"notes": ["The valence band comes within 0.02 eV of its top at A too.", "HSE06 puts the conduction bottom at Γ, so the electrons' masses may differ from these.", "HSE06 puts the valence top at A, so the holes' masses may differ from these."], "on_the_method": {"known_error": "We have no test on bands as narrow as its electrons', whose masses depend strongly on the functional, and whose real carriers often hop as small polarons."}}, "run_times": {"this_property": ["r²SCAN+rVV10 single point with band energies, 3 runs (9 atoms, 4×4×4 k-mesh): from 8 s (bands at 1 k-point) to 13 s (bands at 45 k-points) on 4 vCPUs (AMD EPYC), summing to 31 s.", "r²SCAN+rVV10 single point with band energies, 4 runs (9 atoms, 4×4×4 k-mesh): from 7 s (bands at 219 k-points) to 13 s (bands at 320 k-points) on 16 vCPUs (AMD EPYC), summing to 37 s.", "BoltzTraP2, band interpolation and Boltzmann transport (9 atoms, 12 bands, 528 irreducible k-points): 29 s on 4 vCPUs (Intel Xeon).", "Together these used 14 vCPU-minutes."]}}